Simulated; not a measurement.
{"formula": "Ba6Ti2Nb10Si8O51", "space_group": "P1", "property": "Bader charges", "method": {"name": "r²SCAN, with Bader's analysis of the density", "program": "our DFT code", "known_error": "In our tests on over 100 crystals, our DFT code's and VASP's mean charges of an element differed by 0.01 e in the median, and by about 0.3 e at most, in perchlorates, where our DFT code's match a calculation with all the electrons."}, "notes": ["Sites are numbered by element in the order of the structure's list, and are given only where an element's atoms differ by 0.05 e or more.", "A Bader charge is not an oxidation state: in a salt it's usually smaller, and in an alloy it also counts how the atoms share the space.", "Our own script averages the atoms' charges, and gives any maximum of the density on a bond between two like atoms of a non-metal or metalloid to those atoms.", "The remaining notes are on the crystal's structure and ground state.", "In a wide-gap oxide of Ti, V, Nb, Ta, Mo or W, the gap in r²SCAN is typically 0 to 15% below the measured edge of absorption, by our tests."], "structure": {"cell": {"a": 8.98, "b": 11.924, "c": 11.933, "alpha": 82.59, "beta": 67.96, "gamma": 67.97}, "sites": [["Ba", "1a", 0, 0, 0], ["Ba", "1a", 0.0003, 0.5022, 0.5029], ["Ba", "1a", 0.4038, 0.1971, 0.1958], ["Ba", "1a", 0.4102, 0.6965, 0.6962], ["Ba", "1a", 0.5889, 0.4032, 0.4017], ["Ba", "1a", 0.5956, 0.8981, 0.8978], ["Ti", "1a", 0.0006, 0.6762, 0.964], ["Ti", "1a", 0.0006, 0.9699, 0.6737], ["Nb", "1a", -0.0006, 0.4421, 0.1917], ["Nb", "1a", 0.2345, 0.7048, 0.4655], ["Nb", "1a", 0.238, 0.4475, 0.7188], ["Nb", "1a", 0.238, 0.1998, 0.9581], ["Nb", "1a", 0.2416, 0.9404, 0.213], ["Nb", "1a", 0.7577, 0.061, 0.3337], ["Nb", "1a", 0.7609, 0.3187, 0.0774], ["Nb", "1a", 0.7627, 0.5662, 0.8374], ["Nb", "1a", 0.7664, 0.8219, 0.5822], ["Nb", "1a", 0.9994, 0.195, 0.4363], ["Si", "1a", 0.3254, 0.012, 0.7151], ["Si", "1a", 0.3253, 0.7188, 0.0083], ["Si", "1a", 0.3301, 0.2181, 0.5129], ["Si", "1a", 0.3292, 0.5171, 0.2152], ["Si", "1a", 0.6703, 0.3839, 0.6781], ["Si", "1a", 0.6707, 0.682, 0.3806], ["Si", "1a", 0.6751, 0.8803, 0.1704], ["Si", "1a", 0.6753, 0.1741, 0.8766], ["O", "1a", -0.0001, 0.5851, 0.0894], ["O", "1a", 0.0004, 0.7436, 0.4754], ["O", "1a", -0.0001, 0.2436, 0.9759], ["O", "1a", 0.0023, 0.3112, 0.3078], ["O", "1a", 0.169, 0.8291, 0.5785], ["O", "1a", 0.1698, 0.5793, 0.8255], ["O", "1a", 0.1748, 0.9562, 0.7428], ["O", "1a", 0.1755, 0.7461, 0.9519], ["O", "1a", 0.1813, 0.0683, 0.3265], ["O", "1a", 0.1817, 0.3315, 0.0663], ["O", "1a", 0.1783, 0.462, 0.245], ["O", "1a", 0.1809, 0.2476, 0.4564], ["O", "1a", 0.2323, 0.0863, 0.0806], ["O", "1a", 0.234, 0.582, 0.5783], ["O", "1a", 0.2752, 0.3159, 0.8151], ["O", "1a", 0.2746, 0.8138, 0.3131], ["O", "1a", 0.2977, 0.8472, 0.0619], ["O", "1a", 0.298, 0.0656, 0.8426], ["O", "1a", 0.3075, 0.344, 0.5662], ["O", "1a", 0.3087, 0.5682, 0.3408], ["O", "1a", 0.3215, 0.617, 0.1107], ["O", "1a", 0.3229, 0.1133, 0.612], ["O", "1a", 0.4883, 0.4393, 0.6561], ["O", "1a", 0.489, 0.6603, 0.4347], ["O", "1a", 0.4927, 0.9326, 0.1487], ["O", "1a", 0.4948, 0.1507, 0.929], ["O", "1a", 0.5081, 0.9008, 0.68], ["O", "1a", 0.5092, 0.683, 0.8973], ["O", "1a", 0.5078, 0.4013, 0.1756], ["O", "1a", 0.5104, 0.1794, 0.3974], ["O", "1a", 0.6783, 0.2746, 0.7728], ["O", "1a", 0.6794, 0.7769, 0.2712], ["O", "1a", 0.698, 0.4971, 0.7182], ["O", "1a", 0.6973, 0.721, 0.4941], ["O", "1a", 0.6982, 0.996, 0.2117], ["O", "1a", 0.6979, 0.2153, 0.9919], ["O", "1a", 0.7244, 0.9512, 0.4508], ["O", "1a", 0.7255, 0.4532, 0.952], ["O", "1a", 0.7678, 0.7001, 0.6962], ["O", "1a", 0.7668, 0.2009, 0.1954], ["O", "1a", 0.8173, 0.3379, 0.5461], ["O", "1a", 0.8179, 0.55, 0.3346], ["O", "1a", 0.8206, 0.1585, 0.4158], ["O", "1a", 0.8198, 0.4208, 0.1569], ["O", "1a", 0.8264, 0.8338, 0.0393], ["O", "1a", 0.8282, 0.0435, 0.83], ["O", "1a", 0.8289, 0.6643, 0.9114], ["O", "1a", 0.8293, 0.9156, 0.6624], ["O", "1a", 1.0008, 0.0939, 0.5804], ["O", "1a", 1.0004, 0.4792, 0.7406], ["O", "1a", 0.9998, 0.9796, 0.2407]], "relaxed_in": "r²SCAN", "starting_structure": "a calculated one from the Materials Project"}, "values": {"mean_charges_e": {"Ba": 1.67, "Ti": 2.34, "Nb": 2.93, "Si": 3.34, "O": -1.39}, "charges_of_unlike_sites_e": {"O1": -1.1, "O2": -1.2, "O3": -1.2, "O4": -1.2, "O5": -1.2, "O6": -1.2, "O7": -1.53, "O8": -1.54, "O9": -1.2, "O10": -1.2, "O11": -1.52, "O12": -1.53, "O13": -1.2, "O14": -1.2, "O15": -1.14, "O16": -1.12, "O17": -1.53, "O18": -1.53, "O19": -1.55, "O20": -1.55, "O21": -1.69, "O22": -1.69, "O23": -1.54, "O24": -1.53, "O25": -1.54, "O26": -1.54, "O27": -1.54, "O28": -1.54, "O29": -1.53, "O30": -1.53, "O31": -1.69, "O32": -1.69, "O33": -1.54, "O34": -1.55, "O35": -1.53, "O36": -1.53, "O37": -1.12, "O38": -1.13, "O39": -1.2, "O40": -1.2, "O41": -1.53, "O42": -1.52, "O43": -1.19, "O44": -1.19, "O45": -1.54, "O46": -1.53, "O47": -1.2, "O48": -1.2, "O49": -1.1, "O50": -1.2, "O51": -1.2}, "mean_basin_volumes_Å3": {"Ba": 23.3, "Ti": 8.0, "Nb": 9.0, "Si": 2.8, "O": 15.7}}, "ground_state": {"method": "r²SCAN", "program": "our DFT code", "energy_above_hull_meV_per_atom": 4, "magnetic_order": "none"}, "notes_on_the_results": {"notes": ["The basins leave out 3% of the cell, where the density is under 0.001 electrons per bohr³."]}, "run_times": {"this_property": ["Our DFT code, r²SCAN single point with Bader charges (77 atoms, 60 k-points): 2.7 min on 16 vCPUs (AMD EPYC)."]}}